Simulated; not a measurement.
{"formula": "LaMg2Ge2", "space_group": "I4/mmm", "property": "plasma frequency and Fermi velocity", "method": {"name": "r²SCAN", "program": "The DFT code and BoltzTraP2 26.3.1", "known_error": "In our tests on 28 metals, its plasma frequencies missed the measured ones by 13% in the median and were mostly too high, most of all in the magnets Fe and FeSn, at 1.7 and 2.6 times the measured."}, "notes": ["BoltzTraP2 interpolated the bands from 444 irreducible k-points. The sums over the Fermi surface are at 300 K, without spin–orbit coupling. The plasma frequency is Drude's, unscreened. All electrons are taken to have one mean free path λ, which isn't calculated. Correlations that make electrons heavier are left out."], "caution": "The crystal's structure or ground state is in some doubt; see the notes after the results.", "structure": {"cell": {"a": 4.368, "c": 11.748}, "sites": [["La", "2a", 0, 0, 0], ["Mg", "4d", 0, 0.5, 0.25], ["Ge", "4e", 0, 0, 0.3907]], "relaxed_in": "r²SCAN", "starting_structure": "a calculated one from the Alexandria database"}, "values": {"plasma_frequency_eV": 4.71, "rms_fermi_velocity_1e5_m_per_s": 6.59, "resistivity_times_mean_free_path_1e-16_ohm_m2": 15.4, "lowest_plasma_frequency_eV": 3.37, "highest_plasma_frequency_eV": 6.62, "resistivity_times_mean_free_path_along_best_axis_1e-16_ohm_m2": 8.28, "resistivity_times_mean_free_path_along_worst_axis_1e-16_ohm_m2": 26.8}, "ground_state": {"method": "r²SCAN", "program": "dft", "energy_above_hull_meV_per_atom": 18, "magnetic_order": "none"}, "notes_on_the_results": {"notes": ["The plasma frequency is 3.37 eV in the ab plane and 6.62 along c, with a root mean square of 4.71. On their own k-mesh, these sums have 0.44 states per eV and atom at the Fermi level.", "The resistivity times λ is 26.8 × 10⁻¹⁶ Ω m² in the ab plane and 8.28 along c, with a harmonic mean of 15.4.", "The remaining notes are on the crystal's structure and ground state.", "Learned potentials relaxed some other structures of this formula and put them higher, and DFT didn't calculate them, so one may still be lower."]}, "run_times": {"this_property": ["r²SCAN single point with band energies, 4 runs (5 atoms, 400 k-points): from 11 s (bands at 87 k-points) to 23 s (bands at 180 k-points) on 4 vCPUs (AMD EPYC), summing to 72 s.", "r²SCAN single point with band energies (5 atoms, 400 k-points, bands at 444 k-points): 10 s on 16 vCPUs (AMD EPYC).", "BoltzTraP2, band interpolation and Boltzmann transport, 3 runs (5 atoms, 4 bands): from 7 s (87 irreducible k-points) to 11 s (444 irreducible k-points) on 4 vCPUs (Intel Xeon), summing to 26 s.", "Together these used 9.2 vCPU-minutes."]}}